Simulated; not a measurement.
{"formula": "Ca4CoO6", "space_group": "R-3c", "property": "Bader charges", "method": {"name": "r²SCAN+U (U = 2.3 eV on Co), with Bader's analysis of the density", "program": "our DFT code", "known_error": "In our tests on over 100 crystals, our DFT code's and VASP's mean charges of an element differed by 0.01 e in the median, and by about 0.3 e at most, in perchlorates, where our DFT code's match a calculation with all the electrons."}, "notes": ["Sites are numbered by element in the order of the structure's list, and are given only where an element's atoms differ by 0.05 e or more.", "A Bader charge is not an oxidation state: in a salt it's usually smaller, and in an alloy it also counts how the atoms share the space.", "Our own script averages the atoms' charges, and gives any maximum of the density on a bond between two like atoms of a non-metal or metalloid to those atoms.", "The remaining notes are on the crystal's structure and ground state.", "In our tests on oxides, the gap in r²SCAN with a U missed measured ones by 0.5 eV on average, and was about as often too wide as too narrow.", "r²SCAN+U can choose the wrong magnetic order, or give one to a crystal that really has none."], "values": {"mean_charges_e": {"Ca": 1.56, "Co": 1.58, "O": -1.3}, "charges_of_unlike_sites_e": {"Ca1": 1.5, "Ca2": 1.58}, "mean_basin_volumes_Å3": {"Ca": 11.5, "Co": 6.7, "O": 13.3}}, "structure": {"cell": {"a": 9.114, "c": 11.065}, "sites": [["Ca", "6a", 0, 0, 0.25], ["Ca", "18e", 0.369, 0, 0.25], ["Co", "6b", 0, 0, 0], ["O", "36f", 0.0293, 0.1846, 0.4003]], "relaxed_in": "r²SCAN+U (U = 2.3 eV on Co)", "starting_structure": "a calculated one from the Alexandria database"}, "ground_state": {"method": "r²SCAN+U", "program": "our DFT code", "energy_above_hull_meV_per_atom": 20, "magnetic_order": "antiferromagnetic"}, "run_times": {"this_property": ["Our DFT code, r²SCAN+U single point with Bader charges (22 atoms, 128 k-points, spin-polarised): 72 s on 16 vCPUs (AMD EPYC)."]}}